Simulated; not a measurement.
{"formula": "Zr3SnO8", "space_group": "I-42m", "property": "lattice thermal conductivity", "of": {"temperature_K": 300}, "method": {"name": "harmonic phonons by finite displacements in r²SCAN", "program": "Our DFT code for the forces and phonopy 4.13 for the interpolation, with our own scripts for the force constants and sums", "known_error": "In our tests of r²SCAN, 11 of 136 crystals with a measured structure had an imaginary mode, and in 7 crystals whose lowest mode was at 20i to 73i cm⁻¹, VASP's lay within 9 cm⁻¹ of it."}, "notes": ["Wavevectors q are in the reciprocal axes of the conventional cell.", "The values leave out spin–orbit coupling.", "The remaining notes are on the crystal's structure and ground state.", "The gap in r²SCAN is typically 20 to 30% too narrow, by our tests."], "values": {"conductivity_W_per_m_K": null}, "structure": {"cell": {"a": 5.094, "c": 10.541}, "sites": [["Zr", "2a", 0, 0, 0], ["Zr", "4d", 0, 0.5, 0.25], ["Sn", "2b", 0, 0, 0.5], ["O", "8i", 0.2197, 0.2197, 0.1557], ["O", "8i", 0.2358, 0.2358, 0.4041]], "relaxed_in": "r²SCAN", "starting_structure": "a calculated one from the Alexandria database"}, "ground_state": {"method": "r²SCAN", "program": "our DFT code", "energy_above_hull_meV_per_atom": 54, "magnetic_order": "none"}, "notes_on_the_results": {"notes": ["No conductivity was calculated, since the Boltzmann equation needs every phonon to be real.", "There are imaginary modes at 2 of the 4 wavevectors that were calculated. The lowest calculated mode is 38i cm⁻¹ at q = (1/2, 0, 1/2). It has 42% of its kinetic energy on Sn, 36% on O and 23% on Zr. So the crystal would distort at 0 K, unless zero-point motion prevents it. Heat can make such a structure stable, which harmonic phonons can't show."]}, "run_times": {"this_property": ["Our DFT code, r²SCAN single point, 15 runs (12 atoms, 128 k-points): 9 to 18 s each on 4 vCPUs (AMD EPYC), summing to 4.0 min.", "Our DFT code, r²SCAN single point, 36 runs (24 atoms, 64 k-points): 11 to 20 s each on 16 vCPUs, summing to 9.0 min.", "Our DFT code, r²SCAN DFPT permittivity and Born charges with their ground state (12 atoms, 75 k-points, further k-points of its own for the field's response): 14 s on 4 vCPUs (AMD EPYC).", "phonopy, phonon spectrum and thermal properties from given force constants (12 atoms): 4 s on 4 vCPUs (AMD EPYC).", "phonopy, phonon density of states from given force constants (12 atoms): 2 s on 4 vCPUs (AMD EPYC).", "Together these used 2.7 vCPU-hours."]}}